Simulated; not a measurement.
{"formula": "BaZn2V2O8", "space_group": "P-3", "property": "relaxed structure and formation energy", "method": {"name": "r²SCAN", "program": "dft", "known_error": "On oxides and halides in our tests, it missed measured formation enthalpies by 0.07 eV per atom and volumes by 1% on average. Its competing phases and elements may have used any of our builds. Put on one zero, their energies agreed within 0.13 meV per atom in nine of ten, but about one magnetic run in fifty ended in another state."}, "notes": ["A learned potential took the relaxation's first steps, and DFT finished it. No distortion of lower symmetry was looked for, except any that an order of spins or orbitals brings, so the crystal may be unstable against one.", "The hull is built from a list of measured and predicted phases of these elements, in the same method. Most of those were relaxed by a learned potential and then loosely by DFT, which in a few left the potential's cell as it was.", "In our tests the cohesive energies of 22 transition metals missed by 0.4 eV per atom on average, and a compound carries its elements' errors in proportion.", "A label such as O1 counts that element's sites, in the structure's order.", "The formation energy is relative to bcc Ba, hcp Zn, bcc V and O₂ molecules.", "Our list of phases has no other structure of this formula, so none was compared.", "In our tests on thirteen oxides of pentavalent V, the gap in r²SCAN was from 13% narrower than the measured one to 30% wider, and more often wider."], "structure": {"cell": {"a": 5.553, "c": 8.146}, "sites": [["Ba", "1a", 0, 0, 0], ["Zn", "2d", "1/3", "2/3", 0.2915], ["V", "2d", "1/3", "2/3", 0.7284], ["O", "2d", "1/3", "2/3", 0.524], ["O", "6g", 0.0187, 0.4066, 0.8026]], "relaxed_in": "r²SCAN", "before_relaxation": {"source": "a calculated one, made by putting other elements into a structure from the Materials Project or the Crystallography Open Database and relaxing it with the learned potential PET-OMat", "space_group": "P-3", "cell": {"a": 5.638, "c": 8.297}, "sites": [["Ba", "1a", 0, 0, 0], ["Zn", "2d", "1/3", "2/3", 0.2913], ["V", "2d", "1/3", "2/3", 0.7274], ["O", "2d", "1/3", "2/3", 0.523], ["O", "6g", 0.0184, 0.4029, 0.802]]}}, "values": {"formation_energy_eV_per_atom": -2.493, "energy_above_hull_meV_per_atom": 1, "cohesive_energy_eV_per_atom": 5.34, "band_gap_eV": 4.03, "gap_is_direct": false, "least_direct_gap_eV": 4.11, "density_g_per_cm3": 3.8, "volume_Å3_per_atom": 16.74, "magnetic_order": "none", "dimensions_of_bonding": 3, "is_polar": false, "nearest_neighbours_Å": {"V–O": 1.66, "Zn–O": 1.89, "Ba–O": 2.73}, "neighbours": {"Ba": "6 O at 2.73 Å [BaO₆ octahedron]", "Zn": "4 O (1 at 1.89 and 3 at 1.94 Å) [ZnO₄ tetrahedron, angles 105 to 113°]", "V": "4 O (1 at 1.66 and 3 at 1.73 Å) [VO₄ tetrahedron]", "O1": "1 V at 1.66 Å and 1 Zn at 1.89 Å (V–O–Zn 180°)", "O2": "1 V at 1.73 Å, 1 Zn at 1.94 Å (V–O–Zn 122°) and 1 Ba at 2.73 Å"}, "shortest_distances_of_other_pairs_Å": {"Zn–V": 3.21, "Ba–V": 3.9, "Ba–Zn": 3.99}, "lowest_mixture_of_other_formulas": [{"formula": "Zn3V2O8", "space_group": "Cmce", "share_of_atoms": 0.5, "formation_energy_eV_per_atom": -2.151, "structure_is_from": "the Materials Project"}, {"formula": "Ba2ZnV2O8", "space_group": "P2_1/c", "share_of_atoms": 0.5, "formation_energy_eV_per_atom": -2.838, "structure_is_from": "the Materials Project"}], "energy_above_that_mixture_meV_per_atom": 1}, "notes_on_the_results": {"notes": ["Through its 6 O, Ba shares corners with 6 Zn and 6 V. Through its 4 O, Zn shares corners with 3 Ba and 4 V. Through its 4 O, V shares corners with 3 Ba and 4 Zn.", "No moments survive from a start with parallel spins.", "The band gap is indirect, from A to L. The least direct gap lies at a point near k = (0.44, −0.03, 0.28). Here k is in the reciprocal axes of the conventional cell."]}, "run_times": {"relaxation_and_ground_state": ["r²SCAN single point, 2 runs (13 atoms): 9 s (48 k-points, spin-polarised) and 12 s (192 k-points) on 4 vCPUs (AMD EPYC).", "r²SCAN relaxation (13 atoms, 48 k-points, 6 steps): 10 s on 4 vCPUs (AMD EPYC).", "r²SCAN single point with band energies, 2 runs (13 atoms, 48 k-points): 11 s (bands at 52 k-points) and 11 s (bands at 31 k-points) on 4 vCPUs (AMD EPYC).", "Together these used 3.5 vCPU-minutes."]}}